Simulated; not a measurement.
{"property": "XPS core-level shifts at a defect", "host": "bulk 2H-WS₂", "formula": "WS2", "space_group": "P6_3/mmc", "defect": "C on a site of S next to C on a site of S", "symbol": "C_S–C_S(0)", "charge": 0, "series": ["Core-level shifts of the host's atoms around a guest on a site of S next to C on a site of S in bulk 2H-WS₂"], "method": "Every value is calculated by DFT, and not measured, in the plane-wave PAW program VASP 6.6.1. The cell has 120 sites, on the measured lattice (Schutte et al., Journal of Solid State Chemistry, 1987, doi:10.1016/0022-4596(87)90057-0), with one mean-value k-point, a cutoff of 410 eV and the PAW files C, S_GW and W_sv. The start is the lowest state of this charge in an earlier search of many sites, shapes and spins, in r²SCAN and HSE06. Its relaxation is in the meta-GGA r²SCAN, as a closed shell. That state's bonds, charges and core levels are used to choose at most three atoms, within 5.5 Å of the defect. On that structure, r²SCAN, the screened hybrid HSE06 and the GGA PBEsol give each one's binding energy as the difference of two total energies (ΔSCF), without and with a whole core hole. Its electron leaves the cell, the valence electrons relax, and the atoms and the other core electrons are held. The hole has no spin, and there is no spin–orbit coupling. Such an energy holds a constant of the PAW file, so only its shift is given, from a reference in the same supercell. Our own code aligns each cell with the perfect one by its far atoms' core levels, and takes out the potential of a charged defect's images, as Kumagai and Oba's point charges (Phys. Rev. B 89, 195205) in the crystal's calculated static permittivity. Bader charges are from critic2, with the smooth valence density summed in the whole density's basins, so they can differ from all-electron ones. The warm-ups start from neutral atoms' density, which in a charged cell draws a harmless warning from VASP's mixer (BRMIX).", "definitions": "A positive shift is to a higher binding energy. It's that between two peaks of one sample, with one Fermi level, in the limit of few defects. A defect that moves the Fermi level also moves all the peaks together, which isn't counted. A charged defect's own potential is counted, with no screening by free carriers or by a nearby defect of the other sign. The initial-state part is from the Kohn–Sham core level in the ground state, and the screening part is the rest, which is negative where the electrons screen the hole better than at the reference. The final state is the one that an SCF with a closed shell reached, and there are no satellites, widths or intensities. Few atoms lie beside a dilute defect, so a shift doesn't show that its peak could be seen. A small v is a vacancy.", "lab_check": "This method missed its lab check, whose mark was a mean miss of 25%. On 36 shifts of a host's atom with one or two known bonds changed, r²SCAN's mean miss was 0.63 eV, or 56% of the measured shifts' mean size (59% in HSE06 and 52% in PBEsol). Of the 34 that were measured at 0.3 eV or more, it gave 33 the right sign and 1 almost no shift, but it gave the smaller shift of Si–H in silicon the wrong sign. All are lines of O, C, Si, Ge or As, so no metal's line was checked, and none was measured at a lone defect in a bulk crystal. They are of the same bond at a surface, at an interface or in a film, where its strain, screening and charge differ. Our shift was too large in 13 of the 14 where our defect was charged (mostly O–H), and too small in 15 of the 22 where it was neutral. On 6 shifts between two forms of a guest, mostly in heavily doped or implanted samples, r²SCAN's mean miss was 2.55 eV (89%), with every sign right. Most of that miss is from two shifts in SiO₂ between forms of opposite charge, which it made about 2.5 times too large.", "known_error": "In our tests in r²SCAN, a cell about twice as large moved 35 shifts at 16 charged defects by a mean 0.02 eV (1.5% of their mean size) and at most 0.08, and 12 shifts at 6 neutral ones by a mean 0.04 eV (6%) and at most 0.15, at a deep defect in silicon. A cutoff of 600 eV with harder PAW files for the light elements moved 20 shifts by a mean 0.01 eV (0.7%). Like atoms' core levels in the perfect cells differ by up to 0.04 eV, and mostly by under 0.01, so a shift of under 0.1 eV means little. Searching 61 defects again, with three times the random moves, found a lower state at 7 of their 183 stable charges (4%).", "notes": ["In our tests on a few gas molecules, the frozen core of this PAW file for S made S 2p shifts about 6% larger than all-electron ΔSCF's in PySCF."], "lines": [{"line": "C 1s", "atom": "C1", "which": "the defect's own C", "neighbours_in_r²SCAN": "1 C at 1.78 Å and 3 W at 2.03 Å", "Bader_charge_in_r²SCAN_e": -0.89, "against": "the line of C_S(-2) in the same crystal", "no_value": {"r²SCAN": "With the core hole, holes spilt into the valence band."}}, {"line": "W 4f", "atom": "W3", "which": "the W whose bonds the defect changes most, or one of several such, which is on or near a site of its own, 2.0 Å from the nearest part of the defect", "neighbours_in_r²SCAN": "2 C at 2.03 Å and 4 S at 2.40 Å", "Bader_charge_in_r²SCAN_e": 1.55, "against": "the line of W in the perfect crystal", "shift_eV": {"r²SCAN": -0.45, "HSE06": -0.42, "PBEsol": -0.45}, "agreement_between_methods": "The three methods agree on the sign. They span 0.03 eV, or 7% of their mean size.", "parts_in_r²SCAN_eV": {"initial_state": -0.45, "screening": 0.0}, "alignment_and_images_included_in_r²SCAN_eV": -0.16, "reference_sites_in_r²SCAN": [{"neighbours": "6 S at 2.40 Å", "Bader_charge_e": 1.38}]}, {"line": "S 2p", "atom": "S6", "which": "of the S at and around the defect, the one with the largest initial-state shift, which is on or near a site of its own, 3.2 Å from the nearest part of the defect", "neighbours_in_r²SCAN": "3 W at 2.40 Å", "Bader_charge_in_r²SCAN_e": -0.7, "against": "the line of S in the perfect crystal", "shift_eV": {"r²SCAN": -0.22, "HSE06": -0.18, "PBEsol": -0.21}, "agreement_between_methods": "The three methods agree on the sign. They span 0.04 eV, or 20% of their mean size.", "parts_in_r²SCAN_eV": {"initial_state": -0.17, "screening": -0.05}, "alignment_and_images_included_in_r²SCAN_eV": -0.16, "reference_sites_in_r²SCAN": [{"neighbours": "3 W at 2.40 Å", "Bader_charge_e": -0.69}]}], "structure_in_r²SCAN": {"shape": "One C lies 0.67 Å from a 3-fold site of S, with 1 C at 1.78 Å and 3 W at 2.03 Å. One C lies 0.67 Å from a 3-fold site of S, with 1 C at 1.78 Å and 3 W at 2.03 Å. Those two atoms are 1.78 Å apart.", "largest_force_eV_per_Å": 0.02, "triplet_above_the_closed_shell_at_this_structure_and_k_point_eV": 0.44, "nearest_and_most_shifted_atoms": {"columns": "atom, x, y and z (Å from the defect's middle), Bader charge (e), and initial-state shift (eV; C 1s, S 2p and W 4f) from its own site in the perfect crystal, or for one of the defect's own atoms from its reference", "rows": ["C1 0.000 0.000 0.892 -0.89 +1.99", "C2 0.000 0.000 -0.892 -0.89 +1.99", "W3 1.580 -0.914 0.000 +1.55 -0.45", "W4 -1.582 -0.912 -0.001 +1.54 -0.45", "W5 0.000 1.827 0.001 +1.54 -0.45", "S6 -1.582 2.719 -1.567 -0.70 -0.17", "S7 -1.582 2.718 1.569 -0.70 -0.17", "S8 3.147 0.010 -1.566 -0.70 -0.17", "S9 1.564 -2.730 -1.568 -0.70 -0.17", "S10 -1.567 -2.730 1.567 -0.70 -0.17", "S11 -3.148 0.007 1.568 -0.70 -0.17", "S12 1.563 -2.732 1.567 -0.70 -0.17", "S13 3.147 0.009 1.568 -0.70 -0.17", "S14 -1.567 -2.729 -1.569 -0.70 -0.16", "S15 -3.148 0.008 -1.569 -0.70 -0.16", "S16 1.583 2.724 -1.566 -0.70 -0.17"]}, "references": {"C_S(-2)": "One C lies 0.49 Å from a 3-fold site of S, with 3 W at 2.03 Å."}, "primitive_cell_Å": ["3.1530 0.0000 0.0000", "-1.5765 2.7306 0.0000", "0.0000 0.0000 12.3230"], "supercell_matrix": [[0, -4, 0], [1, 0, 1], [-5, -3, 0]], "nearest_image_Å": 12.6}, "run_times": ["r²SCAN relaxation in VASP, with core levels and a triplet's single point, 2 runs (120 atoms): 663 to 957 s each on 16 vCPUs (AMD EPYC, Intel Xeon).", "r²SCAN relaxation of the perfect cell in VASP, with core levels (120 atoms): 314 s on 16 vCPUs (AMD EPYC).", "r²SCAN single point in VASP, and its Bader charges in critic2, 3 runs (120 atoms): 245 to 283 s each on 16 vCPUs (AMD EPYC).", "r²SCAN single points without a core hole and with each, in VASP, from a semilocal warm-up, 4 runs (120 atoms): 238 to 766 s each on 16 vCPUs (AMD EPYC, Intel Xeon).", "HSE06 single point without a core hole, in VASP, from a semilocal warm-up, 2 runs (120 atoms): 916 to 1,897 s each on 16 vCPUs (AMD EPYC, Intel Xeon).", "HSE06 single point with a core hole, in VASP, from a semilocal warm-up, 4 runs (120 atoms): 984 to 2,239 s each on 16 vCPUs (AMD EPYC, Intel Xeon).", "PBEsol single points without a core hole and with each, in VASP, from a semilocal warm-up, 3 runs (120 atoms): 229 to 583 s each on 16 vCPUs (AMD EPYC, Intel Xeon).", "PBEsol single point without a core hole, in VASP, from a semilocal warm-up (120 atoms): 103 s on 16 vCPUs (AMD EPYC)."]}